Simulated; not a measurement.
{"formula": "Co5Pt", "space_group": "P-62m", "property": "magnetic ground state among collinear orders", "method": {"name": "r²SCAN", "program": "dft", "known_error": "On metals of V to Ni other than oxides and halides in our tests, it told rightly whether a magnet has a net moment or is an antiferromagnet in 82 of 96, made strong magnets' net moments 14% too large on average, and gave moments to 13 of 22 that have no magnetic order. Its competing phases and elements may have used one too. Put on one zero, their energies agreed within 0.13 meV per atom in nine of ten, but about one magnetic run in fifty ended in another state."}, "notes": ["The moments are spins alone, and a site's is that within a sphere whose radius is about 0.4 of its atom's shortest bond.", "A label such as Co1 counts that element's sites, in the structure's order.", "The values with spin–orbit coupling rest on a further run, with no atom moved and the spins started along c. All the others leave it out.", "Moments that are too large can reverse the polarisation's sign, as they do in iron.", "r²SCAN puts the magnetic metals Cr, Fe and Co too low in energy beside many of their compounds, so one that has been made can seem unstable, most of all where that element is among its competing phases.", "In our tests r²SCAN made most magnetic metals' net moments too large, a few by over half. A weak moment can be several times too large, and even a large one may not be real."], "caution": "Some of these results are doubtful; see the notes after them.", "values": {"magnetic_order": "ferromagnetic", "kind_of_order_is_decided_in_this_method": true, "net_moment_μB_per_formula_unit": 9.52, "magnetisation_T": 1.6, "site_moments_μB": {"Co1": 1.94, "Co2": 1.99, "Pt": 0.4}, "spin_polarisation_at_fermi_level_percent": -67, "with_spin_orbit": {"sizes_of_spin_moments_μB": {"Co": 1.95, "Pt": 0.38}, "net_spin_moment_μB_per_formula_unit": 9.4}, "without_it_on_the_same_k_points": {"sizes_of_spin_moments_μB": {"Co": 1.96, "Pt": 0.38}, "net_spin_moment_μB_per_formula_unit": 9.4}, "list_of_orders": [{"order": "parallel spins", "energy_meV_per_magnetic_atom": 0}, {"order": "spins opposed in half of the Co1–Co2 pairs at 2.50 Å, none of the Co2–Co2 pairs at 2.51 Å and none of the Co1–Co1 pairs at 2.56 Å", "energy_meV_per_magnetic_atom": 202}, {"order": "spins opposed in half of the Co1–Co2 pairs at 2.50 Å, none of the Co2–Co2 pairs at 2.51 Å and all of the Co1–Co1 pairs at 2.56 Å", "energy_meV_per_magnetic_atom": 223}, {"order": "spins opposed in all of the Co1–Co2 pairs at 2.50 Å, none of the Co2–Co2 pairs at 2.51 Å and none of the Co1–Co1 pairs at 2.56 Å", "energy_meV_per_magnetic_atom": 334}]}, "structure": {"cell": {"a": 4.431, "c": 4.076}, "sites": [["Co", "2c", "1/3", "2/3", 0], ["Co", "3g", 0.3465, 0, 0.5], ["Pt", "1a", 0, 0, 0]], "relaxed_in": "r²SCAN", "starting_structure": "a calculated one from the Alexandria database"}, "ground_state": {"method": "r²SCAN", "program": "dft", "energy_above_hull_meV_per_atom": 46}, "notes_on_the_results": {"notes": ["By their coarse meshes of k-points, the list's energies can be several meV off.", "The polarisation is averaged over about 0.1 eV, and is negative since it favours the minority spin.", "This is the lowest state found from 11 collinear starts. The list's distances and energies, per Co, are from rougher runs with fewer k-points, on the structure relaxed from parallel spins. With the two compared states relaxed and with the full k-points, the best other state lies 165 meV per Co higher. The list leaves out further states, from +288 up."]}}